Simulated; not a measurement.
{"formula": "Li2PdH2", "space_group": "I4/mmm", "property": "band gap", "method": {"name": "HSE06, without phonons or spin–orbit coupling", "program": "dft", "known_error": "In our tests HSE06 closed several narrow gaps, of up to 0.3 eV, and an optical one of 0.75 eV. A zero can also be false where the real crystal has a lower symmetry."}, "values": {"band_gap_eV": 0.0}, "structure": {"cell": {"a": 3.089, "c": 10.265}, "sites": [["Li", "4e", 0, 0, 0.3543], ["Pd", "2a", 0, 0, 0], ["H", "4e", 0, 0, 0.1627]], "relaxed_in": "r²SCAN", "starting_structure": "a calculated one from the Materials Project"}, "ground_state": {"method": "r²SCAN", "program": "dft", "energy_above_hull_meV_per_atom": 0, "band_gap_eV": 0.0, "magnetic_order": "none"}, "run_times": {"this_property": ["HSE06 single point with band energies (5 atoms, 432 k-points, bands at 5 k-points): 26 s on 16 vCPUs (AMD EPYC).", "HSE06 single point (5 atoms, 432 k-points): 11 s on 16 vCPUs (AMD EPYC).", "Together these used 9.9 vCPU-minutes."]}}